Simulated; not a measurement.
{"formula": "Sr2IrBiN", "space_group": "P4/mmm", "property": "plasma frequency and Fermi velocity", "method": {"name": "r²SCAN+rVV10", "program": "The DFT code and BoltzTraP2 26.3.1", "known_error": "In our tests on 28 metals, its plasma frequencies missed the measured ones by 13% in the median and were mostly too high, most of all in the magnets Fe and FeSn, at 1.7 and 2.6 times the measured."}, "notes": ["BoltzTraP2 interpolated the bands from 405 irreducible k-points. The sums over the Fermi surface are at 300 K, without spin–orbit coupling. The plasma frequency is Drude's, unscreened. All electrons are taken to have one mean free path λ, which isn't calculated. Correlations that make electrons heavier are left out."], "caution": "Some of these results are doubtful; see the notes after them.", "structure": {"cell": {"a": 5.74, "c": 3.721}, "sites": [["Sr", "2e", 0, 0.5, 0.5], ["Ir", "1a", 0, 0, 0], ["Bi", "1c", 0.5, 0.5, 0], ["N", "1b", 0, 0, 0.5]], "relaxed_in": "r²SCAN+rVV10", "starting_structure": "a calculated one from the Alexandria database"}, "values": {"plasma_frequency_eV": 4.95, "rms_fermi_velocity_1e5_m_per_s": 7.24, "resistivity_times_mean_free_path_1e-16_ohm_m2": 16.1, "lowest_plasma_frequency_eV": 2.29, "highest_plasma_frequency_eV": 7.94, "resistivity_times_mean_free_path_along_best_axis_1e-16_ohm_m2": 6.88, "resistivity_times_mean_free_path_along_worst_axis_1e-16_ohm_m2": 49.0}, "ground_state": {"method": "r²SCAN+rVV10", "program": "dft", "energy_above_hull_meV_per_atom": 67, "magnetic_order": "none"}, "notes_on_the_results": {"notes": ["The plasma frequency is 2.29 eV in the ab plane and 7.94 along c, with a root mean square of 4.95. On their own k-mesh, these sums have 0.44 states per eV and atom at the Fermi level.", "The resistivity times λ is 49.0 × 10⁻¹⁶ Ω m² in the ab plane and 6.88 along c, with a harmonic mean of 16.1.", "Its free electrons move almost only along one direction. Such a metal often opens a gap by a Peierls distortion, which needs a larger cell or less symmetry than the relaxation allows."]}, "run_times": {"this_property": ["r²SCAN+rVV10 single point with band energies, 2 runs (5 atoms, 350 k-points): 12 s (bands at 74 k-points) and 12 s (bands at 165 k-points) on 4 vCPUs (Intel Xeon).", "r²SCAN+rVV10 single point with band energies, 3 runs (5 atoms, 350 k-points): from 8 s to 10 s (both of those: bands at 320 k-points) on 16 vCPUs (AMD EPYC), summing to 27 s.", "BoltzTraP2, band interpolation and Boltzmann transport, 3 runs (5 atoms, 4 bands): from 6 s (405 irreducible k-points) to 9 s (165 irreducible k-points) on 4 vCPUs (AMD EPYC), summing to 24 s.", "Together these used 10 vCPU-minutes."]}}